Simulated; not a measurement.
{"formula": "Ag2Al7", "space_group": "P-31m", "property": "relaxed structure and formation energy", "method": {"name": "r²SCAN", "program": "dft", "known_error": "On alloys and other crystals with few anions or none in our tests, it missed measured formation enthalpies by 0.05 eV per atom and volumes by 1.5% on average. Its competing phases and elements may have used any of our builds. Put on one zero, their energies agreed within 0.13 meV per atom in nine of ten, but about one magnetic run in fifty ended in another state."}, "notes": ["A learned potential took the relaxation's first steps, and DFT finished it. No distortion of lower symmetry was looked for, except any that an order of spins or orbitals brings, so the crystal may be unstable against one.", "The hull is built from a list of measured and predicted phases of these elements, in the same method. Most of those were relaxed by a learned potential and then loosely by DFT, which in a few left the potential's cell as it was.", "In our tests the cohesive energies of 22 transition metals missed by 0.4 eV per atom on average, and a compound carries its elements' errors in proportion.", "The states at the Fermi level are averaged over about 0.1 eV.", "A label such as Al1 counts that element's sites, in the structure's order.", "The formation energy is relative to fcc Ag and fcc Al.", "Our list of phases has no other structure of this formula, so none was compared."], "structure": {"cell": {"a": 4.945, "c": 6.905}, "sites": [["Ag", "2c", "1/3", "2/3", 0], ["Al", "1a", 0, 0, 0], ["Al", "6k", 0.3338, 0, 0.3365]], "relaxed_in": "r²SCAN", "before_relaxation": {"source": "a calculated one from the Alexandria database", "space_group": "P-31m", "cell": {"a": 4.906, "c": 7.251}, "sites": [["Ag", "2c", "1/3", "2/3", 0], ["Al", "1a", 0, 0, 0], ["Al", "6k", 0.3326, 0, 0.3338]]}}, "values": {"formation_energy_eV_per_atom": 0.011, "energy_above_hull_meV_per_atom": 30, "cohesive_energy_eV_per_atom": 3.42, "band_gap_eV": 0.0, "states_at_fermi_level_per_eV_per_atom": 0.36, "unenhanced_sommerfeld_coefficient_mJ_per_K2_per_mol_of_atoms": 0.86, "density_g_per_cm3": 4.59, "volume_Å3_per_atom": 16.25, "magnetic_order": "none", "dimensions_of_bonding": 3, "is_polar": false, "nearest_neighbours_Å": {"Al–Al": 2.79, "Ag–Al": 2.85}, "neighbours": {"Ag": "9 Al (6 at 2.85 and 3 at 2.86 Å) and 3 Ag at 2.86 Å [cuboctahedron]", "Al1": "6 Al at 2.85 Å and 6 Ag at 2.86 Å [cuboctahedron]", "Al2": "10 Al at 2.79 to 2.86 Å and 2 Ag at 2.85 Å [cuboctahedron]"}, "lowest_mixture_of_other_formulas": [{"formula": "Al", "share_of_atoms": 0.556}, {"formula": "AgAl", "space_group": "Pmmn", "share_of_atoms": 0.444, "formation_energy_eV_per_atom": -0.043, "structure_is_from": "Alexandria"}], "energy_above_that_mixture_meV_per_atom": 30}, "notes_on_the_results": {"notes": ["The relaxed crystal is itself among the listed phases, one from Alexandria.", "No moments survive from a start with parallel spins."]}, "run_times": {"relaxation_and_ground_state": ["The learned potential PET-MAD, first guess at the structure, which DFT may not use (9 atoms): 12 s on 4 vCPUs (Intel Xeon).", "r²SCAN single point, 4 runs (9 atoms): from 4 s (81 k-points, spin-polarised) to 10 s (700 k-points) on 4 vCPUs, summing to 24 s.", "r²SCAN relaxation, 2 runs (9 atoms): 23 s (700 k-points, 4 steps) and 29 s (294 k-points, 6 steps) on 4 vCPUs (Intel Xeon).", "r²SCAN single point with band energies (9 atoms, 384 k-points, bands at 196 k-points): 5 s on 16 vCPUs (AMD EPYC).", "Together these used 7.2 vCPU-minutes."]}}